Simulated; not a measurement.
{"formula": "K2Co3V2O8(OH)2", "space_group": "C2/m", "property": "band gap and magnetic moments under pressure", "method": {"name": "r²SCAN+U (U = 2.3 eV on Co and 1 eV on V), from cells of slightly less and more volume with the shape and atoms relaxed, at 0 K", "program": "dft", "known_error": "In our tests of r²SCAN on nine mostly stiff crystals without moments, the gap's dE/d ln V was on average 1.0 eV from the measured one and its dE/dP 7 meV per GPa, though a soft crystal's error per GPa can be many times that, and those tests say nothing of a magnet's slopes."}, "notes": ["The remaining notes are on the crystal's structure and ground state.", "In our tests on oxides, the gap in r²SCAN with a U missed measured ones by 0.5 eV on average, and was about as often too wide as too narrow.", "r²SCAN+U can choose the wrong magnetic order, or give one to a crystal that really has none."], "values": {"gap_slope_with_pressure_meV_per_GPa": -22.9, "gap_slope_with_log_volume_eV": 1.52, "least_direct_gap_slope_with_log_volume_eV": 1.48, "log_moment_slope_with_log_volume": 0.06, "hydrostatic_bulk_modulus_GPa": 66.6}, "structure": {"cell": {"a": 15.1, "b": 5.97, "c": 5.25, "beta": 104.72}, "sites": [["K", "4i", 0.2352, 0, 0.2949], ["Co", "2a", 0, 0, 0], ["Co", "4h", 0, 0.261, 0.5], ["V", "4i", 0.3818, 0, 0.9112], ["O", "4i", 0.0704, 0, 0.7158], ["O", "4i", 0.2665, 0, 0.8213], ["O", "4i", 0.4174, 0, 0.2534], ["O", "8j", 0.0823, 0.2613, 0.2222], ["H", "4i", 0.1369, 0, 0.7523]], "relaxed_in": "r²SCAN+U (U = 2.3 eV on Co and 1 eV on V)", "starting_structure": "a calculated one from the Open Quantum Materials Database"}, "ground_state": {"method": "r²SCAN+U", "program": "dft", "energy_above_hull_meV_per_atom": 0, "band_gap_eV": 2.95, "magnetic_order": "antiferromagnetic"}, "notes_on_the_results": {"notes": ["With 2% less and more volume (steps of 0.02 in ln V), and the shape and atoms relaxed, in the same magnetic order, the pressure changes by +1.45 and −1.22 GPa, which is a bulk modulus of 66.6 GPa. Each 1% of volume changes a by 0.50%, b by 0.30% and c by 0.14%, and the angles too.", "The r²SCAN+U gap changes by −30 meV when squeezed and by +31 meV when stretched, so dE/d ln V is 1.52 eV and dE/dP is −22.9 meV per GPa.", "The least direct gap changes by −30 meV when squeezed and by +29 meV when stretched, so its dE/d ln V is 1.48 eV and its dE/dP is −22.2 meV per GPa.", "The integral of the spin density's size, which is 0.46 μB per atom, changes by −0.12% when squeezed and by +0.11% when stretched, so d ln m/d ln V is 0.06."]}, "run_times": {"this_property": ["r²SCAN+U relaxation in a fixed cell, 11 runs (38 atoms, 105 k-points, spin-polarised): from 3.1 min (3 steps) to 5.9 min (5 steps) on 16 vCPUs (AMD EPYC), summing to 50 min.", "r²SCAN+U single point with band energies, 3 runs (38 atoms, 105 k-points, bands at 42 k-points, spin-polarised): 77 to 92 s each on 16 vCPUs (AMD EPYC), summing to 4.1 min.", "Together these used 14 vCPU-hours."]}}